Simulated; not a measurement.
{"fragment": "Ru(chd)(CO)3", "formula": "RuC9H8O3", "covered_by": "H*, 20 in the cell, or 11.8 a nm²", "abbreviations": {"chd": "1,3-cyclohexadiene, C6H8"}, "face": "Ru(10-15)", "about": "Part of a network of reactions for the thermal atomic layer deposition of Ru on itself. The slab was cut from the crystal at rev-vdW-DF2's lattice (a = 2.711, c = 4.276 Å), and is 7.2 Å thick, with its lowest 50% of atoms held. It has narrow (0001) terraces, between steps of both close-packed sorts. In rev-vdW-DF2's tests of this slab with Cl, CO and an adatom, a finer k-mesh than the energies' moved an energy of adsorption by up to 0.01 eV (0.6%), a wider cell (where the site was the same) by 0.01 eV (0.6%), and more held layers by 0.13 eV (7.0%), where the percentages are of those energies' mean size.", "method": "Plane-wave PAW DFT in our DFT code. rev-vdW-DF2 made the structures and vibrations, from starts that learned potentials proposed, and r²SCAN+rVV10, optB88-vdW and RPBE are single points on those structures. optB88-vdW is close kin to rev-vdW-DF2, so their agreement shows little. RPBE has no dispersion, so it binds large fragments too weakly, to the slab and to each other. A star marks what is adsorbed. Energies are electronic, with no zero-point energy unless they say so. PET-MAD ran with D3 dispersion. The slab is Ru100, with its lowest 50 atoms held, in a cell of 1.69 nm² by 27.5 Å, with a dipole correction. Its k-mesh is 2×2 shifted for structures and 2×2 shifted for energies, which are extrapolated from a Gaussian smearing of 0.2 eV. Each energy had a search for lower electronic states. rev-vdW-DF2's also tested for a magnet, and the other methods have spin only where it found one. In a bond or a structure the slab's atoms are marked (s) and the layer's (l), and z is from the slab's highest atom under the layer alone. Atoms count as bonded within 1.22 times the sum of their covalent radii plus 0.1 Å, and hollows of different stacking aren't told apart. Wavenumbers are with the slab held still, so by the reduced mass the stretch of a bond to one of its atoms is too low, by up to about half where that atom is much the lighter. The layer is held still too, so the stretch of a heavy atom's bond to one of its light atoms can be several times too low. The layer's copies are spectators, and whatever the equation names is added to them. Every structure has that same count, which stay whole on the slab but are arranged anew, and its energy is taken against the layer alone, as its own search arranged it, which needn't be the lowest way. What is added can squeeze the spectators into the rest of a small cell, which can cost more than on a wide face at this coverage. Only a metal atom that is added, bare or in a complex, may bond to spectators, and not if one of its ligands is their like. Any other bond to one counts as another species, and so as another step. Whether such a layer would form, or last at a process's temperature, isn't tested here.", "the_layer_alone_in_rev-vdW-DF2": {"copies_by_their_bonds": {"H to 3 Ru": 10, "H to 2 Ru": 10}}, "known_errors": ["Against 9 binding energies of H, O and small molecules on Ru, Rh and Ir, derived from measurements, the mean absolute error was 0.33 eV (29% of the mean size) in rev-vdW-DF2, 0.49 (43%) in r²SCAN+rVV10, 0.33 (29%) in optB88-vdW and 0.29 (25%) in RPBE. In rev-vdW-DF2, all of them were too strong. RPBE's error is mostly that of NH₃ and two alkanes, which it binds too weakly or not at all. In rev-vdW-DF2, 7 differences between them of over 0.2 eV (0.61 on average) were 25% off, and 100% had the right sign. So rev-vdW-DF2 missed our pass mark (0.2 eV and 25%, with differences under 50% off and 85% right in sign). Trends between faces are barely tested. No measured case had a halogen, a precursor or a large ligand, or was on Mo or a compound.", "In all 26 whole reactions that were checked against tabulated enthalpies (of metal halides, carbonyls and RuO₄), all four methods put the way from the gaseous precursor to the film too far uphill, by a mean 1.6 to 1.9 eV a molecule (47% to 57% of the mean size). Their spread doesn't show this error, and how it's shared among the steps is unknown.", "That check is of clean faces. Among spectators only two values were checked, water's binding among O on Ru and CO's barrier to burning among O on Rh (with 0.44 of a layer, against the measured 0.5), and the mean absolute error was 0.18 eV (20% of the mean size) in rev-vdW-DF2, 0.33 (37%) in r²SCAN+rVV10, 0.18 (21%) in optB88-vdW and 0.27 (30%) in RPBE. These are too few for a pass.", "A lower arrangement may exist. A fragment that is no step's reactant has seldom had such a start.", "Of 161 random states and tops on covered faces, a search twice as long from another seed found one lower by over 0.1 eV for 29 (18%), by 1.12 eV at most, and only a higher one for 25. It found one for 1 of the 2 that had none.", "In 14 random cases with no spin in the narrower cells, VASP's r²SCAN+rVV10 gave the saddles' heights over their two ends within 0.008 eV of this program's on average (1.0% of their mean size), and 0.04 eV at worst."], "search": "The learned potential PET-MAD relaxed 56 starts, and then 32 changes to the lowest. The starts brought the free molecule down onto the layer or into a hole in it, or took its poses from the clean face, so a lower form may lie behind a barrier. One more had DFT's state on the clean face, held while the spectators settled. Another learned potential relaxed the lowest again. DFT relaxed 6 of the proposed structures.", "reaction": "Ru(chd)(CO)3(g) → Ru(chd)(CO)3*", "its_energy_eV": {"covered": {"rev-vdW-DF2": -2.41, "r²SCAN+rVV10": -2.88, "optB88-vdW": -2.13, "RPBE": 0.65, "range": "3.53 eV, 175% of their mean size (0.75 eV without RPBE)", "signs": "differ, but only by RPBE's"}, "clean": {"rev-vdW-DF2": -4.4, "r²SCAN+rVV10": -5.06, "optB88-vdW": -4.28, "RPBE": -1.91}}, "rise_from_the_clean_face_eV": {"rev-vdW-DF2": 1.99, "r²SCAN+rVV10": 2.18, "optB88-vdW": 2.15, "RPBE": 2.56, "range": "0.57 eV, 26% of their mean size (0.19 eV without RPBE)", "signs": "agree"}, "entrance": "PET-MAD pressed the molecule through the layer onto the slab and lifted it off in several ways, and DFT relaxed only the highest point of the lowest one or two, with the height of its centre held and springs that keep its bonds from stretching far, which can raise it. A point whose layer then moved by over 0.8 Å is passed over, so the easiest way in may be lower. It lay 3.1 Å from the slab, and at -0.45 eV against the free molecule in rev-vdW-DF2. So no clear barrier over the gas was seen, but the potential may hide one further in.", "in_rev-vdW-DF2": {"bonded": "Ru to 3 Ru; C to 2 Ru (×2); O to 2 Ru; C to 3 Ru; O to 1 Ru", "bonded_on_the_clean_face": "Ru to 3 Ru; C to 1 Ru (×2); C to 2 Ru (×2); O to 1 Ru (×2)", "bonds_to_the_slab_Å": {"Ru1–Ru(s)": [2.71, 2.96, 2.98], "C16–Ru(s)": [2.01, 2.02], "O17–Ru(s)": [2.18, 2.22], "C18–Ru(s)": [2.04, 2.32], "C20–Ru(s)": [2.09, 2.33, 2.46], "O21–Ru(s)": [2.18]}, "own_bonds_Å": {"Ru1–C2": 2.2, "Ru1–C4": 2.19, "C2–C4": 1.43, "Ru1–C6": 2.29, "C4–C6": 1.43, "C6–C8": 1.5, "C8–C11": 1.53, "Ru1–C14": 2.29, "C2–C14": 1.42, "C11–C14": 1.5, "Ru1–C16": 2.12, "C16–O17": 1.32, "Ru1–C18": 2.12, "C18–O19": 1.19, "Ru1–C20": 2.07, "C20–O21": 1.25}, "bader_charge_e": -1.12, "bader_charges_e": {"Ru1": 0.65, "C2": -0.09, "C4": -0.09, "C6": -0.08, "C8": 0.06, "C11": 0.06, "C14": -0.08, "C16": 0.23, "O17": -1.05, "C18": 0.64, "O19": -1.08, "C20": 0.42, "O21": -1.08}, "work_function_eV": {"the_layer_alone": 5.53, "with_it": 4.84}, "wavenumbers_cm-1": "66 79 82 106 115 125 160 168 217 236 272 281 295 308 318 329 337 347 348 385 388 423 444 493 511 541 551 584 606 776 828 849 862 885 926 951 990 999 1011 1060 1117 1128 1140 1174 1214 1260 1307 1331 1396 1402 1409 1417 1443 1447 1719 2910 2924 3009 3016 3069 3072 3082 3089", "to_the_nearest_spectators_Å": ["C16–H(l) 2.52", "O17–H(l) 2.60", "C18–H(l) 2.60"], "structure_Å": "Ru1 0.00 0.00 1.29; C2 -1.22 -0.99 2.82; H3 -1.86 -1.81 2.49; C4 -1.63 0.37 2.70; H5 -2.61 0.65 2.30; C6 -0.63 1.32 3.05; H7 -0.82 2.36 2.76; C8 0.24 1.12 4.26; H9 1.10 1.79 4.21; H10 -0.36 1.43 5.14; C11 0.68 -0.35 4.38; H12 1.78 -0.42 4.39; H13 0.32 -0.80 5.32; C14 0.12 -1.17 3.25; H15 0.55 -2.17 3.13; C16 -0.62 1.74 0.25; O17 -1.36 2.79 0.54; C18 2.02 0.52 1.67; O19 2.62 0.91 2.62; C20 0.01 -1.91 0.48; O21 -0.01 -3.01 1.06; Ru(s) -0.61 0.79 -1.52; Ru(s) 2.61 -0.45 -0.03; Ru(s) 1.37 1.88 -0.10; Ru(s) -1.96 3.15 -1.56; Ru(s) 0.12 4.28 -0.03; Ru(s) 0.63 -1.59 -1.48; Ru(s) -1.92 -1.46 -0.76; Ru(s) -0.67 -3.87 -0.83; H(l) 1.23 3.27 1.02; H(l) -0.95 5.32 1.01; H(l) 4.26 0.30 0.37"}, "notes": ["Ru(chd)(CO)3* is bound differently on the clean face (Ru to 3 Ru; C to 1 Ru (×2); C to 2 Ru (×2); O to 1 Ru (×2)), so the two faces' values are of unlike states."], "doubts": ["Some of these results are doubtful; see the notes after them."], "notes_on_the_results": {"doubts": ["In rev-vdW-DF2 3 of 6 starts of Ru(chd)(CO)3* didn't stay as they were. The lowest of those became Ru(chd)(CO)2* + CO*, 0.78 eV below the given state, which may be short-lived.", "In rev-vdW-DF2 1 of 5 starts of Ru(chd)(CO)3* on the clean face didn't stay as they were. The lowest of those became Ru(chd)(CO)2* + CO*, 0.67 eV below the given state, which may be short-lived.", "On PET-MAD 11 of 64 starts of Ru(chd)(CO)3* on the clean face broke up, so it may split as it lands. Its state is only the lowest that stayed whole."]}, "run_times": ["a search for a fragment's layers with the learned potential PET-MAD (140 atoms): 1,670 s on 16 vCPUs (AMD EPYC).", "anneals by molecular dynamics, and relaxations with a learned potential, and not DFT (120 atoms): 63 s on one shared H100.", "relaxations with a learned potential, and not DFT, 2 runs (120 to 141 atoms): 1 to 3 s each on one shared H100.", "rev-vdW-DF2 relaxation of a slab in our DFT code, 10 runs (120 to 141 atoms): 158 to 2,412 s each on 16 vCPUs (AMD EPYC, Intel Xeon).", "rev-vdW-DF2 single point on a slab in our DFT code, with a search for lower electronic states, 5 runs (120 to 141 atoms): 84 to 1,551 s each on 16 vCPUs (AMD EPYC, Intel Xeon).", "a search for a fragment's poses with the learned potential PET-MAD (121 atoms): 1,047 s on 16 vCPUs (AMD EPYC).", "a search for a fragment's poses among spectators with the learned potential PET-MAD (141 atoms): 1,102 s on 16 vCPUs (Intel Xeon).", "a search for spectators' places around a held fragment with the learned potential PET-MAD (141 atoms): 205 s on 16 vCPUs (Intel Xeon).", "r²SCAN+rVV10 single point on a slab in our DFT code, with a search for lower electronic states, 3 runs (120 to 141 atoms): 261 to 845 s each on 16 vCPUs (AMD EPYC, Intel Xeon).", "optB88-vdW single point on a slab in our DFT code, with a search for lower electronic states, 3 runs (120 to 141 atoms): 77 to 94 s each on 16 vCPUs (AMD EPYC).", "RPBE single point on a slab in our DFT code, with a search for lower electronic states, 3 runs (120 to 141 atoms): 51 to 102 s each on 16 vCPUs (AMD EPYC, Intel Xeon).", "rev-vdW-DF2 force constants of an adsorbate by finite differences in our DFT code, 4 runs (141 atoms): 1,427 to 2,214 s each on 16 vCPUs (AMD EPYC, Intel Xeon).", "rev-vdW-DF2 relaxation with a molecule's height held in our DFT code, with the learned potential PET-MAD choosing the steps, 2 runs (141 atoms): 515 to 661 s each on 16 vCPUs (Intel Xeon)."]}